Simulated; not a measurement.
{"formula": "La2MnRh3Ge4", "space_group": "P-4m2", "property": "relaxed structure and formation energy", "method": {"name": "r²SCAN", "program": "dft", "known_error": "On magnetic metals in our tests, it missed measured formation enthalpies by 0.08 eV per atom and volumes by 2% on average. Its competing phases and elements may have used any of our builds. Put on one zero, their energies agreed within 0.13 meV per atom in nine of ten, but about one magnetic run in fifty ended in another state."}, "notes": ["A learned potential took the relaxation's first steps, and DFT finished it. No distortion of lower symmetry was looked for, except any that an order of spins or orbitals brings, so the crystal may be unstable against one.", "The hull is built from a list of measured and predicted phases of these elements, in the same method. Most of those were relaxed by a learned potential and then loosely by DFT, which in a few left the potential's cell as it was.", "In our tests the cohesive energies of 22 transition metals missed by 0.4 eV per atom on average, and a compound carries its elements' errors in proportion.", "The states at the Fermi level are averaged over about 0.1 eV.", "A label such as Rh1 counts that element's sites, in the structure's order.", "The formation energy is relative to double hcp La, antiferromagnetic δ-Mn (lower in r²SCAN than its usual form), fcc Rh and diamond Ge.", "Our list of phases has no other structure of this formula, so none was compared.", "r²SCAN can give a metal moments that are too large, or that the real one lacks, and can choose the wrong order."], "caution": "Some of these results are doubtful; see the notes after them.", "structure": {"cell": {"a": 4.182, "c": 10.756}, "sites": [["La", "2g", 0, 0.5, 0.252], ["Mn", "1a", 0, 0, 0], ["Rh", "1b", 0.5, 0.5, 0], ["Rh", "1c", 0.5, 0.5, 0.5], ["Rh", "1d", 0, 0, 0.5], ["Ge", "2g", 0, 0.5, 0.621], ["Ge", "2g", 0, 0.5, 0.87]], "relaxed_in": "r²SCAN", "before_relaxation": {"source": "a guess, made by putting other elements into another crystal's structure, and relaxing or resizing it with learned potentials", "space_group": "P-4m2", "cell": {"a": 4.203, "c": 10.741}, "sites": [["La", "2g", 0, 0.5, 0.2524], ["Mn", "1a", 0, 0, 0], ["Rh", "1b", 0.5, 0.5, 0], ["Rh", "1c", 0.5, 0.5, 0.5], ["Rh", "1d", 0, 0, 0.5], ["Ge", "2g", 0, 0.5, 0.6206], ["Ge", "2g", 0, 0.5, 0.8699]]}}, "values": {"formation_energy_eV_per_atom": -0.885, "energy_above_hull_meV_per_atom": 4, "cohesive_energy_eV_per_atom": 5.18, "band_gap_eV": 0.0, "states_at_fermi_level_per_eV_per_atom": 0.49, "unenhanced_sommerfeld_coefficient_mJ_per_K2_per_mol_of_atoms": 1.17, "density_g_per_cm3": 8.23, "volume_Å3_per_atom": 18.81, "magnetic_order": "antiferromagnetic", "kind_of_order_is_decided_in_this_method": true, "net_moment_μB_per_formula_unit": 0.0, "dimensions_of_bonding": 3, "is_polar": false, "nearest_neighbours_Å": {"Rh–Ge": 2.46, "Mn–Ge": 2.52, "La–Ge": 3.23}, "neighbours": {"La": "8 Ge (4 at 3.23 and 4 at 3.26 Å), 6 Rh (4 at 3.39 and 2 at 3.42 Å) and 2 Mn at 3.42 Å", "Mn": "4 Ge at 2.52 Å, 4 Rh at 2.96 Å and 4 La at 3.42 Å", "Rh1": "4 Ge at 2.52 Å, 4 Mn at 2.96 Å and 4 La at 3.42 Å", "Rh2 and Rh3": "4 Ge at 2.46 Å, 4 Rh at 2.96 Å and 4 La at 3.39 Å", "Ge1": "4 Rh at 2.46 Å, 1 Ge at 2.68 Å and 4 La at 3.26 Å", "Ge2": "2 Mn at 2.52 Å, 2 Rh at 2.52 Å, 1 Ge at 2.68 Å and 4 La at 3.23 Å"}, "lowest_mixture_of_other_formulas": [{"formula": "LaRh2Ge2", "space_group": "I4/mmm", "share_of_atoms": 0.75, "formation_energy_eV_per_atom": -0.967, "structure_is_from": "the Materials Project"}, {"formula": "LaMn2Ge2", "space_group": "I4/mmm", "share_of_atoms": 0.25, "formation_energy_eV_per_atom": -0.653, "structure_is_from": "the Materials Project"}], "energy_above_that_mixture_meV_per_atom": 4}, "notes_on_the_results": {"notes": ["The relaxed crystal is itself among the listed phases, one built by analogy with a form of La₂Rh₃IrGe₄.", "In its magnetic order, a distortion shifts atoms by up to 0.01 Å, which is averaged out in the structure that is given."]}, "run_times": {"relaxation_and_ground_state": ["The learned potential PET-OMat, first guess at the structure, which DFT may not use (10 atoms): 10 s on 4 vCPUs (AMD EPYC).", "r²SCAN single point, 3 runs (10 atoms, spin-polarised): from 20 s (64 k-points) to 38 s (392 k-points, light settings) on 4 vCPUs (AMD EPYC), summing to 87 s.", "r²SCAN single point, 9 runs (spin-polarised): from 19 s (20 atoms, 128 k-points, light settings) to 1.8 min (40 atoms, 98 k-points, light settings) on 16 vCPUs (AMD EPYC), summing to 5.2 min.", "r²SCAN relaxation, 2 runs (spin-polarised, 5 steps): 18 s (10 atoms, 196 k-points) and 53 s (20 atoms, 112 k-points) on 16 vCPUs (AMD EPYC).", "r²SCAN single point with band energies (20 atoms, 240 k-points, bands at 132 k-points, spin-polarised): 2.1 min on 16 vCPUs (AMD EPYC).", "Together these used 2.4 vCPU-hours."]}}